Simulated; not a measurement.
{"formula": "Y", "space_group": "P6_3/mmc", "property": "sound speeds, the Debye temperature, and rough estimates of the thermal conductivity", "method": {"name": "Christoffel's equation for sound, starting from the crystal as relaxed in vdW-DF-cx", "program": "VASP 6.6.1", "run_in": "vdW-DF-cx", "by_quantity": ["Debye temperature, longitudinal speed of sound, transverse speed of sound: vdW-DF-cx, from the elastic constants"], "in_general": "The elastic constants, from strained cells in the ground state's own method, give the speeds and the Debye temperature. Cahill's model gives the conductivity of a glass, and Slack's formula a rough one for the crystal, with no scattering calculated and the anharmonicity guessed from Poisson's ratio. In our test on 51 measured crystals, with r²SCAN's elastic constants, Slack's was typically off by a factor of 2.6, either way. The ground state's own program gives the stresses. Our own scripts fit the elastic constants to them, and apply the published formulas.", "as_run": ["These runs relaxed the crystal again, and strained it, with the PAW file Y_sv."]}, "structure": {"cell": {"a": 3.61, "c": 5.585}, "sites": [["Y", "2c", "1/3", "2/3", 0.25]], "relaxed_in": "vdW-DF-cx", "starting_structure": "a measured one from the Crystallography Open Database"}, "values": {"longitudinal_sound_speed_of_a_polycrystal_in_km/s": 4.07, "shear_sound_speed_of_a_polycrystal_in_km/s": 2.38, "Debye_mean_of_the_sound_speeds_in_km/s": 2.64, "highest_sound_speed_in_any_direction_in_km/s": 4.26, "lowest_sound_speed_in_any_direction_in_km/s": 2.34, "acoustic_impedance_of_a_polycrystal_in_MRayl": 19.2, "Debye_temperature_from_the_elastic_constants_in_K": 249, "least_lattice_thermal_conductivity_at_300_K_by_Cahill's_model_in_W/(m_K)": 0.47, "lattice_thermal_conductivity_at_300_K_by_Slack's_formula_in_W/(m_K)": null}, "notes_on_the_results": {"notes": ["Sound, from the elastic constants by VASP's vdW-DF-cx: in a polycrystal 4.07 km/s lengthwise and 2.38 in shear, from a bulk modulus of 42.4 GPa, a shear modulus of 26.6 GPa and a density of 4.71 g/cm³. Its acoustic impedance is 19.2 MRayl.", "The three waves' speeds in km/s are 4.03, 2.36 and 2.34 along a; 4.26, 2.34 and 2.34 along c. Over all directions they range from 2.34 to 4.26.", "Debye temperature: 249 K, from a mean speed of 2.64 km/s, which is over the single crystal's directions and weights the slowest waves most.", "Cahill's model gives 0.47 W/(m K) at 300 K for the conductivity that its lattice would have as a glass, which is roughly the least that it could have.", "In vdW-DF-cx it is a metal, whose electrons carry and scatter heat, so Slack's estimate is left out.", "These runs relaxed the crystal again, and strained it, with the PAW file Y_sv. The structure given here is from a relaxation with Y_sv_GW, and its volume is 0.6% larger than theirs."]}, "run_times": {"this_calculation": ["VASP, vdW-DF-cx single point for the elastic constants, 7 runs (light settings): from 14 s (2 atoms, 756 k-points) to 2.0 min (4 atoms, 378 k-points, spin-polarised) on 16 vCPUs, summing to 5.4 min.", "VASP, vdW-DF-cx relaxation for the elastic constants, 2 runs (2 atoms, 4 steps): 1.7 min (2,250 k-points) and 2.5 min (847 k-points) on 16 vCPUs.", "The learned potential PET-OMat, finite-difference Hessian to precondition DFT's relaxation for the elastic constants, 5 runs (2 atoms): 1 to 21 s each on 4 vCPUs, summing to 51 s.", "VASP, vdW-DF-cx relaxation in a fixed cell for the elastic constants, 4 runs (2 atoms, 7,935 k-points): from 68 s (1 step) to 7.5 min (3 steps) on 16 vCPUs (AMD EPYC), summing to 17 min.", "Together these used 7.1 vCPU-hours."]}}